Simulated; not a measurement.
{"formula": "Ba2BN2Cl", "space_group": "I4_132", "property": "band gap under pressure", "method": {"name": "r²SCAN, from cells of slightly less and more volume with the shape and atoms relaxed, at 0 K", "program": "dft", "known_error": "In our tests of r²SCAN on nine mostly stiff crystals without moments, the gap's dE/d ln V was on average 1.0 eV from the measured one and its dE/dP 7 meV per GPa, though a soft crystal's error per GPa can be many times that."}, "notes": ["The remaining notes are on the crystal's structure and ground state.", "A real form can lie above another if it is made at high pressure or temperature. DFT can also misrank two forms, as r²SCAN puts rutile above anatase, and hcp Co above bcc.", "The gap in r²SCAN is typically 20 to 30% too narrow, by our tests."], "structure": {"cell": {"a": 14.743}, "sites": [["Ba", "8b", 0.875, 0.875, 0.875], ["Ba", "16e", 0.0312, 0.0312, 0.0312], ["Ba", "24f", 0.4089, 0, 0.25], ["B", "24h", 0.125, 0.4144, 0.8356], ["N", "48i", 0.0423, 0.4399, 0.8631], ["Cl", "24h", 0.125, 0.2337, 0.0163]], "relaxed_in": "r²SCAN", "starting_structure": "a calculated one from the Materials Project"}, "values": {"gap_slope_with_pressure_meV_per_GPa": 48.1, "gap_slope_with_log_volume_eV": -2.42, "least_direct_gap_slope_with_log_volume_eV": -2.51, "hydrostatic_bulk_modulus_GPa": 50.3}, "ground_state": {"method": "r²SCAN", "program": "dft", "energy_above_hull_meV_per_atom": 10, "band_gap_eV": 3.25, "magnetic_order": "none"}, "notes_on_the_results": {"notes": ["With 2% less and more volume (steps of 0.02 in ln V), and the shape and atoms relaxed, the pressure changes by +1.06 and −0.96 GPa, which is a bulk modulus of 50.3 GPa.", "The r²SCAN gap changes by +48 meV when squeezed and by −49 meV when stretched, so dE/d ln V is −2.42 eV and dE/dP is 48.1 meV per GPa.", "The least direct gap changes by +49 meV when squeezed and by −51 meV when stretched, so its dE/d ln V is −2.51 eV and its dE/dP is 49.9 meV per GPa.", "The remaining notes are on the crystal's structure and ground state.", "The crystal lies 10 meV per atom above another structure of this formula, one from OQMD in space group R-3m."]}, "run_times": {"this_property": ["r²SCAN relaxation in a fixed cell, 3 runs (72 atoms, 3×3×3 k-mesh): from 32 s (2 steps) to 62 s (4 steps) on 16 vCPUs (AMD EPYC), summing to 2.5 min.", "r²SCAN single point with band energies, 3 runs (72 atoms, 2×2×2 k-mesh, bands at 17 k-points): 44 to 65 s each on 16 vCPUs (AMD EPYC), summing to 2.8 min.", "Together these used 85 vCPU-minutes."]}}